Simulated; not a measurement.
{"formula": "SrGaSn2", "space_group": "C2/c", "property": "relaxed structure and formation energy", "method": {"name": "r²SCAN", "program": "dft", "known_error": "On alloys and other crystals with few anions or none in our tests, it missed measured formation enthalpies by 0.05 eV per atom and volumes by 1.5% on average. Its competing phases and elements may have used any of our builds. Put on one zero, their energies agreed within 0.13 meV per atom in nine of ten, but about one magnetic run in fifty ended in another state."}, "notes": ["A learned potential took the relaxation's first steps, and DFT finished it. No distortion of lower symmetry was looked for, except any that an order of spins or orbitals brings, so the crystal may be unstable against one.", "The values with spin–orbit coupling rest on a further run, with no atom moved. All the others leave it out.", "The hull is built from a list of measured and predicted phases of these elements, in the same method. Most of those were relaxed by a learned potential and then loosely by DFT, which in a few left the potential's cell as it was.", "The states at the Fermi level are averaged over about 0.1 eV.", "The formation energy is relative to fcc Sr (ferromagnetic in r²SCAN, unlike the real metal; the moments lower that metal by about 8 meV per Sr atom), α-Ga and grey Sn.", "Our list of phases has no other structure of this formula, so none was compared.", "r²SCAN puts grey tin, the reference for Sn, about 0.1 eV per atom too far below white tin, the metal (against the real difference in Mehl et al., arXiv:2010.07168). So a metal's formation energy can be about 0.1 eV too high for each Sn atom, as our fit to measured intermetallics also finds, with a wide scatter. That changes its energy above the hull only where elemental Sn is a competing phase."], "caution": "Some of these results are doubtful; see the notes after them.", "values": {"formation_energy_eV_per_atom": -0.41, "energy_above_hull_meV_per_atom": 80, "cohesive_energy_eV_per_atom": 3.2, "band_gap_eV": 0.0, "states_at_fermi_level_per_eV_per_atom": 0.44, "unenhanced_sommerfeld_coefficient_mJ_per_K2_per_mol_of_atoms": 1.04, "density_g_per_cm3": 5.86, "volume_Å3_per_atom": 27.98, "magnetic_order": "none", "formation_energy_with_spin_orbit_eV_per_atom": -0.411, "band_gap_with_spin_orbit_eV": 0.0, "states_at_fermi_level_with_spin_orbit_per_eV_per_atom": 0.43, "dimensions_of_bonding": 3, "is_polar": false, "nearest_neighbours_Å": {"Ga–Sn": 2.74, "Sr–Ga": 3.39}, "neighbours": {"Sr": "4 Ga (2 at 3.39 and 2 at 3.55 Å) and 10 Sn at 3.53 to 3.89 Å", "Ga": "4 Sn (2 at 2.74 and 2 at 2.83 Å), 2 Ga at 3.29 Å and 4 Sr (2 at 3.39 and 2 at 3.55 Å)", "Sn": "2 Ga at 2.74 and 2.83 Å, 2 Sn at 2.97 and 3.21 Å and 5 Sr at 3.53 to 3.89 Å [1 more Sn at 3.86 Å]"}, "lowest_mixture_of_other_formulas": [{"formula": "SrSn2", "space_group": "P6_3mc", "share_of_atoms": 0.562, "formation_energy_eV_per_atom": -0.604, "structure_is_by_analogy": true}, {"formula": "SrGa4", "space_group": "I4/mmm", "share_of_atoms": 0.312, "formation_energy_eV_per_atom": -0.479, "structure_is_from": "the Materials Project"}, {"formula": "Sn", "share_of_atoms": 0.125}], "energy_above_that_mixture_meV_per_atom": 80}, "structure": {"cell": {"a": 6.256, "b": 12.781, "c": 6.288, "beta": 117.06}, "sites": [["Sr", "4e", 0, 0.134, 0.25], ["Ga", "4e", 0, 0.737, 0.25], ["Sn", "8f", 0.1553, 0.3983, 0.1281]], "relaxed_in": "r²SCAN", "before_relaxation": {"source": "a calculated one from the Alexandria database", "space_group": "C2/c", "cell": {"a": 6.26, "b": 12.883, "c": 6.28, "beta": 116.87}, "sites": [["Sr", "4e", 0, 0.1387, 0.25], ["Ga", "4e", 0, 0.7351, 0.25], ["Sn", "8f", 0.1679, 0.4031, 0.1332]]}}, "notes_on_the_results": {"notes": ["In a separate calculation of its elastic constants at 0 K, a strain lowered the structure's energy, so it came out mechanically unstable. These values are for it undistorted.", "No lower state came from starting with parallel or opposed spins."]}, "run_times": {"relaxation_and_ground_state": ["The learned potential PET-MAD, first guess at the structure, which DFT may not use (8 atoms): 16 s on 4 vCPUs (AMD EPYC).", "r²SCAN single point, 6 runs (8 atoms): from 10 s (160 k-points, light settings) to 28 s (160 k-points, spin-polarised, light settings) on 4 vCPUs (AMD EPYC), summing to 2.1 min.", "r²SCAN single point, 4 runs: from 8 s (8 atoms, 480 k-points) to 16 s (16 atoms, 80 k-points, spin-polarised, light settings) on 16 vCPUs, summing to 47 s.", "r²SCAN relaxation, 2 runs (8 atoms): 17 s (192 k-points, 6 steps) and 20 s (480 k-points, 4 steps) on 16 vCPUs (AMD EPYC).", "r²SCAN single point with band energies (8 atoms, 240 k-points, bands at 276 k-points): 13 s on 16 vCPUs (AMD EPYC).", "r²SCAN single point with density of states (8 atoms, 90 k-points, 720-point k-mesh for the density of states): 12 s on 16 vCPUs (AMD EPYC).", "r²SCAN+SOC single point with density of states (8 atoms, 90 k-points, 720-point k-mesh for the density of states): 36 s on 16 vCPUs (AMD EPYC).", "Together these used 48 vCPU-minutes."]}}